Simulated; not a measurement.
{"formula": "Ba2SnBiAs", "space_group": "P2_1/m", "property": "plasma frequency and Fermi velocity", "method": {"name": "r²SCAN+rVV10", "program": "The DFT code and BoltzTraP2 26.3.1", "known_error": "In our tests on 28 metals, its plasma frequencies missed the measured ones by 13% in the median and were mostly too high, most of all in the magnets Fe and FeSn, at 1.7 and 2.6 times the measured."}, "notes": ["BoltzTraP2 interpolated the bands from 385 irreducible k-points. The sums over the Fermi surface are at 300 K, without spin–orbit coupling. The plasma frequency is Drude's, unscreened. All electrons are taken to have one mean free path λ, which isn't calculated. Correlations that make electrons heavier are left out."], "caution": "Some of these results are doubtful; see the notes after them.", "values": {"plasma_frequency_eV": 0.66, "rms_fermi_velocity_1e5_m_per_s": 2.67, "resistivity_times_mean_free_path_1e-16_ohm_m2": 366, "lowest_plasma_frequency_eV": 0.4, "highest_plasma_frequency_eV": 0.89, "resistivity_times_mean_free_path_along_best_axis_1e-16_ohm_m2": 237, "resistivity_times_mean_free_path_along_worst_axis_1e-16_ohm_m2": 980}, "structure": {"cell": {"a": 7.951, "b": 4.71, "c": 11.058, "beta": 108.49}, "sites": [["Ba", "2e", 0.2306, 0.25, 0.3913], ["Ba", "2e", 0.2279, 0.25, 0.9854], ["Sn", "2e", 0.4975, 0.25, 0.7979], ["Bi", "2e", 0.7038, 0.25, 0.3453], ["As", "2e", 0.8333, 0.25, 0.8153]], "relaxed_in": "r²SCAN+rVV10", "starting_structure": "a calculated one from the Alexandria database"}, "ground_state": {"method": "r²SCAN+rVV10", "program": "dft", "energy_above_hull_meV_per_atom": 51, "magnetic_order": "none"}, "notes_on_the_results": {"notes": ["The plasma frequency is 0.89 eV along b, 0.60 at 3° from the normal to the bc plane and 0.40 at 3° from c, with a root mean square of 0.66. On their own k-mesh, these sums have 0.092 states per eV and atom at the Fermi level.", "The resistivity times λ is 237 × 10⁻¹⁶ Ω m² along b, 340 at 7° from the normal to the bc plane and 980 at 7° from c, with a harmonic mean of 366.", "In this method it has few carriers, whose number rests on a slight overlap of the bands, so these figures are only rough.", "The remaining notes are on the crystal's structure and ground state.", "The ground state's bands, in r²SCAN+rVV10, touch or overlap only slightly, and that functional can close a real gap."]}, "run_times": {"this_property": ["r²SCAN+rVV10 single point with band energies, 5 runs (10 atoms, 120 k-points): from 14 s (bands at 63 k-points) to 36 s (bands at 385 k-points) on 16 vCPUs (AMD EPYC), summing to 2.0 min.", "BoltzTraP2, band interpolation and Boltzmann transport, 3 runs (10 atoms, 4 bands): from 2 s (144 irreducible k-points) to 3 s (63 irreducible k-points) on 4 vCPUs (Intel Xeon), summing to 7 s.", "Together these used 33 vCPU-minutes."]}}